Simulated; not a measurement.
{"formula": "MoRuSi", "space_group": "Pnma", "property": "plasma frequency and Fermi velocity", "method": {"name": "r²SCAN", "program": "The DFT code and BoltzTraP2 26.3.1", "known_error": "In our tests on 28 metals, its plasma frequencies missed the measured ones by 13% in the median and were mostly too high, most of all in the magnets Fe and FeSn, at 1.7 and 2.6 times the measured."}, "notes": ["BoltzTraP2 interpolated the bands from 3762 irreducible k-points. The sums over the Fermi surface are at 300 K, without spin–orbit coupling. The plasma frequency is Drude's, unscreened. All electrons are taken to have one mean free path λ, which isn't calculated. Correlations that make electrons heavier are left out."], "structure": {"cell": {"a": 6.242, "b": 3.758, "c": 7.127}, "sites": [["Mo", "4c", 0.0228, 0.25, 0.1751], ["Ru", "4c", 0.1479, 0.25, 0.561], ["Si", "4c", 0.2682, 0.25, 0.8764]], "relaxed_in": "r²SCAN", "starting_structure": "a calculated one from the Alexandria database"}, "values": {"plasma_frequency_eV": 2.28, "rms_fermi_velocity_1e5_m_per_s": 2.39, "resistivity_times_mean_free_path_1e-16_ohm_m2": 24.6, "lowest_plasma_frequency_eV": 2.07, "highest_plasma_frequency_eV": 2.49, "resistivity_times_mean_free_path_along_best_axis_1e-16_ohm_m2": 21.7, "resistivity_times_mean_free_path_along_worst_axis_1e-16_ohm_m2": 28.8}, "ground_state": {"method": "r²SCAN", "program": "dft", "energy_above_hull_meV_per_atom": 55, "magnetic_order": "none"}, "notes_on_the_results": {"notes": ["The plasma frequency is 2.49 eV along a, 2.25 along b and 2.07 along c, with a root mean square of 2.28. On their own k-mesh, these sums have 0.48 states per eV and atom at the Fermi level.", "The resistivity times λ is 21.7 × 10⁻¹⁶ Ω m² along a, 24.2 along b and 28.8 along c, with a harmonic mean of 24.6."]}, "run_times": {"this_property": ["r²SCAN single point with band energies, 12 runs (12 atoms, 280 k-points): from 9 s (bands at 90 k-points) to 27 s (bands at 1,254 k-points) on 16 vCPUs (AMD EPYC), summing to 3.5 min.", "BoltzTraP2, band interpolation and Boltzmann transport, 4 runs (12 atoms, 8 bands): from 4 s (90 irreducible k-points) to 14 s (1,400 irreducible k-points) on 4 vCPUs (AMD EPYC), summing to 28 s.", "BoltzTraP2, band interpolation and Boltzmann transport (12 atoms, 8 bands, 3,762 irreducible k-points): 46 s on 32 vCPUs (Intel Xeon).", "Together these used 82 vCPU-minutes."]}}